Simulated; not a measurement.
{"formula": "HgUCl4", "space_group": "C2/c", "property": "refractive index and optical absorption", "method": {"name": "r²SCAN+rVV10 by independent particles, moved to HSE06's gap, without excitons, local fields, phonons or spin–orbit coupling", "program": "dft", "known_error": "We have no test on magnets, and in our tests on 54 other crystals with direct gaps over 1.2 eV, it missed the refractive index measured below the gap by 3% on average."}, "notes": ["Spin–orbit coupling, which is left out, splits a partly filled f shell, and may change the gap and this spectrum markedly.", "The onsets share the error of HSE06's gap. We have no test on such magnets, and in our tests on four magnetic dioxides of actinides HSE06 missed the measured gap by 0.3 eV on average.", "The remaining notes are on the crystal's structure and ground state.", "A partly filled 5f shell has several states in r²SCAN, and a calculation can end in one that is up to 0.1 eV per atom above the lowest, with another gap and another ranking of the magnetic orders. In our tests against measurement, r²SCAN bound uranium's fluorides and chlorides too strongly, by 0.06 to 0.24 eV per atom, and most at its highest valences.", "The ground state's moments on uranium are the spins alone, without the orbital moments that spin–orbit coupling brings. The real moments on uranium, and their order, may be quite different, or they may vanish.", "r²SCAN puts the filled 5f levels of uranium too high and the empty ones too low, so the real gap may be much wider than r²SCAN's, as it was by 1.5 to 2 eV in our tests of three dioxides.", "With spin–orbit coupling a gap in r²SCAN+rVV10 is usually too narrow, so it needn't be nearer the real one than the gap without.", "r²SCAN+rVV10 can choose the wrong magnetic order, or give one to a crystal that really has none."], "caution": "The crystal's structure or ground state is in some doubt; see the notes after the results.", "values": {"refractive_index_at_long_wavelengths": 1.98, "electronic_permittivity": 3.94, "refractive_index_at_589_nm": 2.07, "refractive_index_at_589_nm_by_polarisation": {"nearly perpendicular to the bc plane": 2.02, "along b": 2.07, "at 8° from c": 2.12}, "birefringence_at_long_wavelengths": 0.053, "birefringence_at_589_nm": 0.104, "abbe_number": null, "onset_of_direct_absorption_at_1_per_μm_eV": 1.61, "onset_above_band_gap_eV": 0.04, "onset_of_direct_absorption_at_10_per_μm_eV": 2.8, "direct_absorption_at_589_nm_per_μm": 5.2, "efficiency_of_an_ideal_solar_cell_0.5_μm_thick_by_direct_absorption_percent": 28.8}, "structure": {"cell": {"a": 18.587, "b": 6.192, "c": 7.559, "beta": 113.91}, "sites": [["Hg", "4e", 0, 0.0289, 0.25], ["U", "4c", 0.25, 0.25, 0], ["Cl", "8f", 0.132, 0.4926, 0.8846], ["Cl", "8f", 0.1807, 0.0004, 0.1806]], "relaxed_in": "r²SCAN+rVV10", "starting_structure": "a calculated one from the Alexandria database"}, "ground_state": {"method": "r²SCAN+rVV10", "program": "dft", "energy_above_hull_meV_per_atom": 141, "magnetic_order": "ferromagnetic", "kind_of_order_is_decided_in_this_method": false}, "notes_on_the_results": {"notes": ["Every transition is moved up by 0.73 eV, which makes the least direct gap 1.58 eV, as in HSE06. That is also its band gap, to within 0.02 eV.", "The transition across r²SCAN+rVV10's least direct gap, at Γ, is forbidden or nearly so: its Kane energy 2|p|²/m is under 0.01 eV. The first transition at that point whose mean Kane energy is 1 eV or more lies 2.08 eV higher.", "The polarisations' onsets lie close together: their spread, from where one reaches 1 per μm to where all do, is 0.08 eV.", "Up to 9 eV, the mean ε₂, smoothed by 0.1 eV, has peaks of 0.93 at 2.1 eV, 1.1 at 2.8 eV, 2.5 at 5.3 eV and 5.2 at 7.0 eV.", "Light of 589 nm lies above the direct gap, so the index there is the real part of a complex one, which we haven't tested and which can change fast with the wavelength. The mean index doesn't rise from 656 nm to 486, where it is 2.08 and 2.07, so it has no Abbe number.", "Sunlight (AM1.5G) offers 26.7 mA/cm² above the band gap of 1.57 eV, of which a film 500 nm thick on a mirror, with no reflection at its front, absorbs 24.7. With only the radiative loss of a perfect absorber with that gap, a film's efficiency would be 28.8%.", "In a magnet one shift for all transitions is crude, and those within an ion's own shell, which colour many such crystals, are missing. With uranium, spin–orbit coupling could lower the edge by anything from almost nothing to about 1.2 eV, and no value from this spectrum is corrected for that. If p, d or f levels of Hg and uranium form a band edge, spin–orbit coupling mixes them, which can brighten a weak or forbidden transition, though not one that parity forbids. r²SCAN+rVV10 misplaces the f levels of uranium, so the transitions from or to them are unreliable.", "The remaining notes are on the crystal's structure and ground state.", "The crystal's structure is within 0.1 Å of space group Imma.", "The crystal's strongest bonds, judged by their lengths, formed layers before its relaxation, and now form a three-dimensional network.", "The magnetic order is undecided, since the lowest states are too close to rank with confidence."]}, "run_times": {"this_property": ["HSE06 single point with band energies (12 atoms, 30 k-points, bands at 8 k-points, spin-polarised): 17 min on 16 vCPUs (Intel Xeon).", "HSE06 single point with band energies (12 atoms, 30 k-points, bands at 8 k-points, spin-polarised): 11 min on 32 vCPUs (Intel Xeon).", "PBEsol+U single point, 2 runs (12 atoms, 9 k-points, spin-polarised): 31 s to 4.1 min each on 4 vCPUs (Intel Xeon).", "PBEsol+U search for the lowest filling of the orbitals (12 atoms, 9 k-points, spin-polarised, light settings): 5.8 min on 4 vCPUs (Intel Xeon).", "r²SCAN+rVV10 single point with independent-particle optics, 2 runs (12 atoms, 100 k-points, spin-polarised): 7.6 min (1 k-point for the optics, 45 empty bands) and 23 min (93 empty bands, k·p interpolation between the k-points) on 16 vCPUs (Intel Xeon).", "Together these used 19 vCPU-hours."]}}